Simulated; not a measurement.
{"formula": "Ce2O2(CN2)", "space_group": "P6_3/mmc", "property": "effective masses", "method": {"name": "r²SCAN without spin–orbit coupling or phonons, as the bare bands' conductivity masses, averaged over each edge's carriers at 300 K", "program": "The DFT code and BoltzTraP2 26.3.1"}, "notes": ["A carrier's mass is the harmonic mean over directions.", "The distance to the next band is the least at one k-point, among the states within 0.1 eV of the edge.", "The moments are held in their order, which a real crystal may have lost at 300 K. Another order, even of nearly the same energy, can halve or double a heavy mass.", "Values are capped at 50 mₑ. A heavier mass is only rough, and the interpolation's noise can make it far too light.", "Coordinates of k are in the reciprocal axes of the conventional cell.", "The remaining notes are on the crystal's structure and ground state.", "r²SCAN leaves the 4f electron of trivalent Ce at the Fermi level, which can make an insulator a metal. A partly filled 4f shell has several states in r²SCAN, and a calculation can end in one that is up to 0.1 eV per atom above the lowest.", "Beside the open 4f shell of trivalent Ce, Eu or Yb, the gap in r²SCAN usually opens at the 4f levels, and was 4 to 8 times too narrow in our tests on five oxides.", "r²SCAN can choose the wrong magnetic order, or give one to a crystal that really has none."], "caution": "Some of these results are doubtful; see the notes after them.", "structure": {"cell": {"a": 3.937, "c": 16.72}, "sites": [["Ce", "4f", "1/3", "2/3", 0.0909], ["C", "2b", 0, 0, 0.25], ["O", "4f", "1/3", "2/3", 0.5519], ["N", "4e", 0, 0, 0.1765]], "relaxed_in": "r²SCAN", "starting_structure": "a guess, made by putting other elements into another crystal's structure, and relaxing or resizing it with learned potentials"}, "values": {"electron_mass_mₑ": 6.5, "electron_masses_by_direction_mₑ": {"in the ab plane": 4.5, "along c": "over 50"}, "electron_density_of_states_mass_mₑ": 9.5, "effective_density_of_conduction_states_at_300_K_per_cm3": 7.3e+20, "conduction_bottom_at": "K", "distance_to_the_next_conduction_band_of_its_spin_eV": 0.0, "hole_mass_mₑ": "over 50", "hole_masses_by_direction_mₑ": {"in the ab plane": "over 50", "along c": "over 50"}, "hole_density_of_states_mass_mₑ": 38, "effective_density_of_valence_states_at_300_K_per_cm3": 5.9e+21, "valence_top_at": "K", "distance_to_the_next_valence_band_of_its_spin_eV": 0.0}, "ground_state": {"method": "r²SCAN", "program": "dft", "energy_above_hull_meV_per_atom": 0, "magnetic_order": "antiferromagnetic"}, "notes_on_the_results": {"notes": ["Electrons, whose edge lies at K: 4.51 mₑ in the ab plane and 54 along c, with a harmonic mean of 6.50. Their density-of-states mass, with all bands and valleys, is 9.47 mₑ. At the edge's own wavevector, the next band of its spin lies 0.01 eV higher. Among the states within 0.1 eV of the edge, that vertical distance falls to zero.", "Holes, whose edge lies at K: 78 mₑ in the ab plane and 3300 along c, with a harmonic mean of 120. Their density-of-states mass, with all bands and valleys, is 38.2 mₑ. Two bands of one spin meet at the edge, to within 5 meV.", "HSE06 puts the valence top near k = (0.11, 0.11, 0), so the holes' masses may differ from these.", "The gap of these bands, 0.69 eV, is well under HSE06's, 3.21, so their edges may be other states than the real ones, or have other shapes.", "The conduction band may be cerium's 4f, which r²SCAN misplaces.", "The remaining notes are on the crystal's structure and ground state.", "In rougher runs, whose k-points may differ, another magnetic order lies only 1.6 meV per Ce above the one that is given, and has a gap in r²SCAN that is about 0.3 eV narrower."], "on_the_method": {"known_error": "We have no test on magnets or on bands as narrow as its electrons' and holes', whose masses depend strongly on the functional, and whose real carriers often hop as small polarons."}}, "run_times": {"this_property": ["r²SCAN single point with band energies, 4 runs (14 atoms, 300 k-points, spin-polarised): from 48 s (bands at 34 k-points) to 2.1 min (bands at 320 k-points) on 16 vCPUs (Intel Xeon), summing to 5.7 min.", "BoltzTraP2, band interpolation and Boltzmann transport (14 atoms, 16 bands, 46 irreducible k-points): 8 s on 4 vCPUs (AMD EPYC).", "Together these used 92 vCPU-minutes."]}}